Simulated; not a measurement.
{"formula": "La3AsO6", "space_group": "Cmc2_1", "property": "elastic stiffness", "method": {"name": "r²SCAN, from the stresses under small strains with the atoms relaxed, at 0 K", "program": "dft", "known_error": "In our tests of r²SCAN on semiconductors and insulators without moments, the bulk modulus was typically 6% from the measured one (167 crystals), and the shear modulus 4%, mostly too high (57)."}, "notes": ["The remaining notes are on the crystal's structure and ground state.", "The gap in r²SCAN is typically 20 to 30% too narrow, by our tests."], "caution": "Some of these results are doubtful; see the notes after them.", "values": {"bulk_modulus_GPa": null, "shear_modulus_GPa": null, "young_modulus_GPa": null, "poisson_ratio": null, "elastically_stable": null, "elastic_constants_GPa": null, "density_g_per_cm3": 5.75}, "structure": {"cell": {"a": 9.345, "b": 11.714, "c": 6.206}, "sites": [["La", "4a", 0, 0.0998, 0], ["La", "8b", 0.197, 0.3913, 0.0396], ["As", "4a", 0, 0.3267, 0.5965], ["O", "4a", 0, 0.2814, 0.1247], ["O", "4a", 0, 0.4549, 0.7615], ["O", "8b", 0.1455, 0.2498, 0.7169], ["O", "8b", 0.1626, 0.0107, 0.2707]], "relaxed_in": "r²SCAN", "starting_structure": "a calculated one from the Alexandria database"}, "ground_state": {"method": "r²SCAN", "program": "dft", "energy_above_hull_meV_per_atom": 43, "magnetic_order": "none"}, "notes_on_the_results": {"notes": ["A strain of about 1% moves atoms by up to 0.33 Å, and that cell ends about 2 meV per atom below the relaxed crystal. So the crystal is unstable, or only a small barrier keeps it from a lower structure, and there are no reliable elastic constants. Atoms of the site O3, counting that element's sites in the structure's order, move furthest, one of them roughly along [102], under the strain ε₃ = −1%, ε₆ = +1.5% (x along a and y in the plane of a and b).", "A linear fit to the stresses all the same gives, in GPa, C₁₁ = 180, C₁₂ = 81.1, C₁₃ = 47.7, C₂₂ = 161, C₂₃ = 57.4, C₃₃ = 120, C₄₄ = 24.8, C₅₅ = −13.4, C₆₆ = −5.5 (atoms relaxed under strains of about 1%, x along a and y in the plane of a and b). By those the crystal would be mechanically unstable, but such a fit can't show that it is. These numbers may be far off, and don't count as results.", "That fit includes the lower structure's stress, so its numbers aren't this crystal's."]}, "run_times": {"this_property": ["r²SCAN relaxation in a fixed cell for the elastic constants, 6 runs (20 atoms, 54 k-points): from 22 s (6 steps) to 63 s (9 steps) on 16 vCPUs, summing to 3.7 min."]}}